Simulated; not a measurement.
{"formula": "SiC", "space_group": "F-43m", "property": "the optical frequencies, with the atoms that move in each", "method": {"name": "lattice dynamics at Γ, starting from the crystal as relaxed in PBE", "program": "our DFT code", "run_in": "PBE", "as_run": ["Our DFT code calculated the vibrations at Γ by perturbation theory in PBE, for the relaxed crystal."], "in_general": "The harmonic frequencies at the zone centre of the primitive cell are calculated in the ground state's own method and magnetic order, for a metal or an insulator. They leave out the longitudinal shift, anharmonicity and the rest of the zone, so they can't show that a crystal is stable. Against 15 or more crystals' measurements, r²SCAN's and HSE06's highest frequency was typically 2 or 3% off, more if soft. Our DFT code gives the force constants, or VASP the forces on displaced atoms, from which our own scripts take them. The scripts impose the crystal's symmetry and the acoustic sum rule, and find the modes."}, "notes": ["Our DFT code calculated the vibrations at Γ by perturbation theory in PBE, for the relaxed crystal."], "values": {"lowest_optical_vibration_at_Γ_in_cm⁻¹": 775, "highest_vibration_at_Γ_without_the_longitudinal_shift_in_cm⁻¹": 775}, "structure": {"cell": {"a": 4.38}, "sites": [["Si", "4a", 0, 0, 0], ["C", "4c", 0.25, 0.25, 0.25]], "relaxed_in": "PBE", "starting_structure": "a measured one from the Crystallography Open Database"}, "notes_on_the_results": {"notes": ["Optical vibrations at Γ in cm⁻¹: 775 (×3). Its kinetic energy is 70% C and 30% Si. In a polar crystal these are the transverse frequencies.", "Each element's frequency in cm⁻¹, if one of its atoms moved in every primitive cell, all in step, with the other atoms held, as a root mean square over sites and directions: Si 424 and C 649. That leaves out the forces between an atom and its own copies, the nearest 3.1 Å away, so an atom that moved alone could be far faster. The root mean square of all the frequencies at Γ, with the three acoustic ones as zero, is 548 cm⁻¹."]}, "run_times": {"this_calculation": ["Our DFT code, PBE DFPT Γ-point phonons with their ground state (2 atoms, 432 k-points): 1 s on 4 vCPUs (AMD EPYC)."]}}